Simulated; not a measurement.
{"formula": "La2FePtO6", "space_group": "P-1", "property": "band gap and magnetic moments under pressure", "method": {"name": "r²SCAN+U (U = 2.5 eV on Fe), from cells of slightly less and more volume with the shape and atoms relaxed, at 0 K", "program": "dft", "known_error": "In our tests of r²SCAN on nine mostly stiff crystals without moments, the gap's dE/d ln V was on average 1.0 eV from the measured one and its dE/dP 7 meV per GPa, though a soft crystal's error per GPa can be many times that, and those tests say nothing of a magnet's slopes."}, "notes": ["The slopes leave out spin–orbit coupling, which can change them.", "The remaining notes are on the crystal's structure and ground state.", "In our tests on oxides, the gap in r²SCAN with a U missed measured ones by 0.5 eV on average, and was about as often too wide as too narrow.", "r²SCAN+U can choose the wrong magnetic order, or give one to a crystal that really has none."], "caution": "Some of these results are doubtful; see the notes after them.", "values": {"gap_slope_with_pressure_meV_per_GPa": null, "gap_slope_with_log_volume_eV": null, "least_direct_gap_slope_with_log_volume_eV": null, "log_moment_slope_with_log_volume": null, "hydrostatic_bulk_modulus_GPa": null}, "structure": {"cell": {"a": 5.555, "b": 5.676, "c": 5.589, "alpha": 119.85, "beta": 118, "gamma": 91.24}, "sites": [["La", "2i", 0.246, 0.7603, 0.4983], ["Fe", "1a", 0, 0, 0], ["Pt", "1e", 0.5, 0.5, 0], ["O", "2i", 0.1872, 0.2073, 0.8951], ["O", "2i", 0.2464, 0.3513, 0.5144], ["O", "2i", 0.3238, 0.815, 0.1184]], "relaxed_in": "r²SCAN+U (U = 2.5 eV on Fe)", "starting_structure": "a calculated one from the Alexandria database"}, "ground_state": {"method": "r²SCAN+U", "program": "dft", "energy_above_hull_meV_per_atom": 82, "band_gap_eV": 1.51, "band_gap_with_spin_orbit_eV": 1.56, "magnetic_order": "antiferromagnetic"}, "notes_on_the_results": {"notes": ["Under pressure the structure rearranges, with atoms moving by up to 0.15 Å, so the numbers that follow may be far off, and don't count as results. With 2% less and more volume (steps of 0.02 in ln V), and the shape and atoms relaxed, in the same magnetic order, the pressure changes by +2.72 and −3.15 GPa, which is a bulk modulus of 147 GPa. Each 1% of volume changes a by 0.46%, b by 0.14% and c by 0.73%, and the angles too. The r²SCAN+U gap changes by +1 meV when squeezed and by +40 meV when stretched. Those make no single slope. The squeezed side alone gives a dE/d ln V of −0.03 eV and the stretched side 2.02, and neither counts as a result. The least direct gap changes by −4 meV when squeezed and by +39 meV when stretched. Those make no single slope. The squeezed side alone gives a dE/d ln V of 0.22 eV and the stretched side 1.94, and neither counts as a result. The integral of the spin density's size, which is 0.40 μB per atom, changes by −0.22% when squeezed and by +0.16% when stretched, so d ln m/d ln V is 0.10."]}, "run_times": {"this_property": ["r²SCAN+U relaxation in a fixed cell, 11 runs (20 atoms, 168 k-points, spin-polarised): from 46 s (1 step) to 4.0 min (4 steps) on 16 vCPUs, summing to 25 min.", "r²SCAN+U single point with band energies, 3 runs (20 atoms, 168 k-points, bands at 97 k-points, spin-polarised): 46 to 66 s each on 16 vCPUs (AMD EPYC), summing to 2.8 min.", "Together these used 7.3 vCPU-hours."]}}